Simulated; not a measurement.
{"formula": "Sc4CoGa", "space_group": "C2/c", "property": "relaxed structure and formation energy", "method": {"name": "r²SCAN", "program": "dft", "known_error": "On magnetic metals in our tests, it missed measured formation enthalpies by 0.08 eV per atom and volumes by 2% on average. Its competing phases and elements may have used any of our builds. Put on one zero, their energies agreed within 0.13 meV per atom in nine of ten, but about one magnetic run in fifty ended in another state."}, "notes": ["The hull is built from a list of measured and predicted phases of these elements, in the same method. Most of those were relaxed by a learned potential and then loosely by DFT, which in a few left the potential's cell as it was.", "In our tests the cohesive energies of 22 transition metals missed by 0.4 eV per atom on average, and a compound carries its elements' errors in proportion.", "The states at the Fermi level are averaged over about 0.1 eV.", "A label such as Sc1 counts that element's sites, in the structure's order.", "The formation energy is relative to hcp Sc (ferromagnetic in r²SCAN, unlike the real metal; the moments lower that metal by about 40 meV per Sc atom), ferromagnetic fcc Co (lower in r²SCAN than its usual form) and α-Ga.", "Our list of phases has no other structure of this formula, so none was compared.", "r²SCAN puts the magnetic metals Cr, Fe and Co too low in energy beside many of their compounds, so one that has been made can seem unstable, most of all where that element is among its competing phases. In our tests, the formation energies of CoSb, Co₂P, Zr₂Co, HfCo₂, FeGe, FeSi and Cr₃Si lay about 0.1 to 0.2 eV per atom above measured ones, but those of Pt's alloys with Cr or Fe (CrPt₃, FePt, FePt₃ and Fe₃Pt) lay about as far below.", "r²SCAN can give a metal moments that are too large, or that the real one lacks, and can choose the wrong order."], "caution": "Some of these results are doubtful; see the notes after them.", "values": {"formation_energy_eV_per_atom": -0.313, "energy_above_hull_meV_per_atom": 84, "cohesive_energy_eV_per_atom": 4.26, "band_gap_eV": 0.0, "states_at_fermi_level_per_eV_per_atom": 0.68, "unenhanced_sommerfeld_coefficient_mJ_per_K2_per_mol_of_atoms": 1.6, "density_g_per_cm3": 4.15, "volume_Å3_per_atom": 20.58, "magnetic_order": "ferrimagnetic", "kind_of_order_is_decided_in_this_method": true, "net_moment_μB_per_formula_unit": 1.5, "dimensions_of_bonding": 3, "is_polar": false, "nearest_neighbours_Å": {"Sc–Co": 2.63, "Sc–Ga": 2.9}, "neighbours": {"Sc1": "2 Co at 2.64 and 2.66 Å, 2 Ga at 2.90 and 2.91 Å and 8 Sc at 3.20 to 3.43 Å", "Sc2": "2 Co at 2.63 and 2.67 Å, 3 Ga (1 at 2.92, 1 at 3.01 and 1 at 3.51 Å) and 8 Sc at 3.20 to 3.43 Å", "Co": "8 Sc at 2.63 to 2.67 Å and 2 Co at 2.74 Å", "Ga": "10 Sc (8 at 2.90 to 3.01 and 2 at 3.51 Å)"}, "lowest_mixture_of_other_formulas": [{"formula": "Sc8CoGa3", "space_group": "P6_3mc", "share_of_atoms": 0.667, "formation_energy_eV_per_atom": -0.498, "structure_is_by_analogy": true}, {"formula": "ScCo", "space_group": "Pm-3m", "share_of_atoms": 0.222, "formation_energy_eV_per_atom": -0.295, "structure_is_from": "the Materials Project"}, {"formula": "Sc", "share_of_atoms": 0.111}], "energy_above_that_mixture_meV_per_atom": 84}, "structure": {"cell": {"a": 8.123, "b": 12.229, "c": 5.476, "beta": 114.76}, "sites": [["Sc", "8f", 0.1145, 0.1721, 0.0716], ["Sc", "8f", 0.2145, 0.4314, 0.3288], ["Co", "4e", 0, 0.0006, 0.25], ["Ga", "4e", 0, 0.6308, 0.25]], "relaxed_in": "r²SCAN", "before_relaxation": {"source": "a guess, made by putting other elements into a known structure and scaling its cell", "space_group": "C2/c", "cell": {"a": 7.962, "b": 12.789, "c": 5.569, "beta": 119.02}, "sites": [["Sc", "8f", 0.1205, 0.1884, 0.0835], ["Sc", "8f", 0.2294, 0.436, 0.3322], ["Co", "4e", 0, 0.0076, 0.25], ["Ga", "4e", 0, 0.6227, 0.25]]}}, "notes_on_the_results": {"notes": ["DFT reaches this structure both by itself and after a learned potential has taken the relaxation's first steps. No distortion of lower symmetry was looked for, except any that an order of spins or orbitals brings, so the crystal may be unstable against one.", "In a separate calculation of its elastic constants at 0 K, a strain lowered the structure's energy, so it came out mechanically unstable. These values are for it undistorted."]}, "run_times": {"relaxation_and_ground_state": ["The learned potential PET-OMat, first guess at the structure, which DFT may not use (12 atoms): 8 s on 4 vCPUs (AMD EPYC).", "r²SCAN single point, 3 runs (12 atoms): from 21 s (175 k-points, light settings) to 37 s (45 k-points, spin-polarised) on 4 vCPUs (AMD EPYC), summing to 92 s.", "r²SCAN single point, 76 runs (spin-polarised): from 16 s (12 atoms, 175 k-points, light settings) to 1.9 min (24 atoms, 180 k-points) on 16 vCPUs (AMD EPYC), summing to 54 min.", "r²SCAN relaxation, 4 runs (spin-polarised): from 16 s (12 atoms, 60 k-points, 2 steps) to 1.9 min (24 atoms, 180 k-points, 5 steps) on 16 vCPUs (AMD EPYC), summing to 3.4 min.", "r²SCAN single point with band energies (12 atoms, 360 k-points, bands at 250 k-points, spin-polarised): 72 s on 16 vCPUs (AMD EPYC).", "Together these used 16 vCPU-hours."]}}